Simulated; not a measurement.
{"formula": "Ca3Zn4", "space_group": "Cmcm", "property": "orbital make-up of the electronic states", "method": {"name": "r²SCAN, with Löwdin's projections of the states", "program": "our DFT code", "known_error": "In our tests on 61 crystals, our DFT code and VASP agreed within 0.05 eV on a centre and 1 point on a share nine times in ten, but another choice of orbitals often changes a share by 10 to 60% of itself, and typically moves a centre by 0.1 eV, or by 0.3 for an early metal's d and 0.7 for a metal's p."}, "notes": ["Our DFT code projects the states on free atoms' orbitals, made orthogonal by Löwdin's method, and our own script averages over energy, so counts and shares are approximate.", "A shell's centre is the mean energy of the middle 80% of its filled states, over all its element's atoms, and its marks are the means around their 10% and 90% points. Its count includes its share of the bonds, so a formally empty shell has one too.", "In our tests against measurement (in arXiv:1505.05245 and arXiv:2007.11150), r²SCAN put the d states of Zn and Cd 1.6 to 3.2 eV too high.", "Energies are from the Fermi level, and states are counted down to −17 eV. A shell may have gaps between its marks, so its centre is a mean and needn't be a level. Weight in a distant band can pull a mark far out, and the centre too.", "Densities of states are of both spins, and are converged to about 5%, except beside narrow peaks and in dips. Those at the Fermi level are averaged over about 0.1 eV, so beside a steep edge they take in its tail.", "The empty d shell of Ca is projected on for the shares, and not for the counts.", "The d shell of Ca is wide enough to take in part of the neighbours' states, so its weight at the Fermi level can be too high."], "caution": "Some of these results are doubtful; see the notes after them.", "structure": {"cell": {"a": 4.443, "b": 10.786, "c": 13.729}, "sites": [["Ca", "4c", 0, 0.0218, 0.25], ["Ca", "8f", 0, 0.2686, 0.6052], ["Zn", "4a", 0, 0, 0], ["Zn", "4c", 0, 0.3251, 0.25], ["Zn", "8f", 0, 0.4427, 0.0848]], "relaxed_in": "r²SCAN", "starting_structure": "a guess, made by putting other elements into another crystal's structure, and relaxing or resizing it with learned potentials"}, "values": {"filled_shells": {"Zn 3d": {"electrons_per_atom": 10.0, "centre_eV": -7.32, "lower_mark_eV": -7.8, "upper_mark_eV": -6.9}}, "states_at_the_fermi_level_per_eV_per_atom": 0.57, "mean_states_per_eV_per_atom_in_ranges_from_the_fermi_level": {"−1.5 to 0 eV": 0.48, "−0.3 to 0 eV": 0.61, "0 to 0.3 eV": 0.53, "0 to 1.5 eV": 0.62}, "shares_at_the_fermi_level_percent": {"Ca 3d": 49, "Zn 3d": 1, "the rest": 50}, "states_at_the_fermi_level_per_eV_per_atom_of_its_element": {"Ca 3d": 0.65, "Zn 3d": 0.007}}, "ground_state": {"method": "r²SCAN", "program": "our DFT code", "energy_above_hull_meV_per_atom": 5, "magnetic_order": "none"}, "notes_on_the_results": {"notes": ["Within 1.5 eV of the Fermi level the density of states, per eV and atom and averaged over about 0.1 eV, is highest (0.80) at +0.70 eV. Within 1.5 eV of the Fermi level it is lowest (0.32) at the lower end of that range.", "The rest of the states lies in shells that aren't named, such as most elements' outer s, or in no orbital, as between the atoms. At the Fermi level it is so large that the named shells are a poor description. Most metals' empty p shells aren't projected on, so their neighbours' counts and shares take in part of that weight.", "The remaining notes are on the crystal's structure and ground state.", "Learned potentials relaxed some other structures of this formula and put them higher, and DFT didn't calculate them, so one may still be lower."]}, "run_times": {"this_property": ["Our DFT code, r²SCAN single point with density of states, 2 runs (14 atoms, 243 k-points, 1,280-point k-mesh for the density of states): 28 to 44 s each on 16 vCPUs (AMD EPYC).", "Of these, the runs added for the analysis of the shells (methods run: r²SCAN) used 7.5 vCPU-minutes.", "Of these, the runs added for the analysis of the Fermi level (methods run: r²SCAN) used 12 vCPU-minutes.", "A calculation may also rest on runs that weren't added for it."]}}